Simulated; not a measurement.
{"material": "amorphous Sc₂O₃", "defect": "interstitial Al", "method": "These results are calculated by density functional theory, in the hybrid HSE06 unless a key names another functional. The film is modelled by 6 periodic cells, with no surface, which were chosen from 11 for a low energy and a wide gap. First the learned potential PET-MAD-S 1.6 quenched them from the melt at about 300 K/ps, with springs to keep hot anions from pairing. r²SCAN then aged each by keeping whichever of over 100 local disturbances lowered it, and r²SCAN+rVV10 relaxed it to zero stress. Plain r²SCAN then relaxed its atoms once more. Each site is a random hollow of a cell. The film only relaxes about the defect, and isn't melted or annealed with it, so an impurity that was there during growth may be bonded otherwise. The search can move the defect by a bond or more, and to another place at each charge. Our plane-wave PAW DFT code relaxed each charge at fixed volume and spin, first in r²SCAN (500 eV) from distorted starts and from the neighbouring charges' structures, and then in HSE06 (450 eV) from the best of those, at Γ. Spin–orbit coupling and zero-point motion are left out. Charged cells have Kumagai and Oba's correction, and vertical levels that of Gake et al., both in our own code, with the film's dielectric constants from perturbation theory in r²SCAN, at Γ in one to three of its cells.", "known_error": "In our tests, mostly on vacancies, H and main-group guests in oxides and nitrides, a site's thermodynamic level in HSE06 moved by 0.05 eV in VASP at the same structures (root mean square), by 0.2 in a cell four times as large, and by 0.2 with 60% more starts, which moved a mean of six sites by 0.1. Most hardly moved, and a few by 1 eV or more. Those starts moved HSE06's vertical levels by 0.4 eV, and formation energies in both HSE06 and r²SCAN by 0.2, apart from two sites in Si₃N₄. Where we compared them, HSE06's gaps of such cells lay from about 1.5 eV under measured ones (SiO₂ and AlN) to about 1 over (Nb₂O₅), so whether a level near an edge is in a real film's gap isn't settled.", "check_against_measurements": "In HSE06, eleven vertical levels in amorphous oxides were 0.9 eV from measured absorption, photoemission and detrapping energies (root mean square), which misses our bar of 0.6, though an absorption also has the attraction that these leave out. The error in a change was 1.2 eV, against 2.1 for predicting none. HSE06's thermodynamic levels in two silicate glasses failed against redox potentials in melts: under 80% of pairs were in order, and changes were worse than predicting none. A melt compensates each charge and these cells don't, and the errors follow the defect's charge, by about 1 eV for each unit.", "definitions": "A level is the Fermi level at which two relaxed charges are equal in energy, whatever barrier lies between them. A vertical level keeps the atoms of its first charge, and has no attraction between electron and hole. Each method's edges are its own highest filled and lowest empty levels of the same cell with nothing added. They can be tail states, and they and the film's own traps can lie on the miscoordinated atoms that a fast quench leaves. U is the level at which a charge gains an electron less that at which it loses one. It is given only at sites where every carrier is on or beside the defect, and the spin on the Al changes in both steps with no bond between anions made or broken, so its mean needn't be the difference of the mean levels. A carrier counts as spread if under about half of it lies in a sphere of 15 atoms' volume. So small a cell can't hold a shallow, hydrogen-like state. A state with no unpaired electron is spin-restricted. Each method has its own state of each charge, which is the lowest that it found, except that one with a spread carrier has to be 0.7 eV lower to count, and one with a carrier trapped elsewhere 0.5 eV. Charges that weren't tried can be lower, as the film itself can trap further carriers. A bond is any contact within 0.45 Å of the covalent radii's sum that no third atom bridges at over 80°. Formation energies have the Fermi level at the method's own valence edge, and exchange atoms with fcc Al. They leave out what the glass itself gained, where undoing the defect shows a gain. If the Al held all the change, its formal valence would be the charge. An atom's spin or share is that in its Voronoi cell.", "charges_tried": ["+3", "+2", "+1"], "site": "6 of 6", "place_angstrom": [4.63, 1.52, 10.1], "the_host_cells_atoms_by_number_of_bonds_in_r2scan": {"O": {"3": 11, "4": 47, "5": 5}, "Sc": {"5": 11, "6": 26, "7": 5}}, "structure_before_relaxing_made_from_the_r2scan_host": {"lattice_angstrom": [[10.749, 0.004, 0.119], [0.006, 10.828, -0.389], [0.119, -0.389, 11.073]], "positions_angstrom": {"O1": [7.87, 3.09, 1.65], "O2": [8.05, 6.37, 4.39], "O3": [10.41, 5.9, 5.78], "O4": [9.61, 8.1, 2.52], "O5": [0.47, 0.42, 10.65], "O6": [5.82, 0.09, 9.94], "O7": [10.68, 8.54, 6.09], "O8": [8.49, 8.98, 4.66], "O9": [9.65, 0.44, 4.93], "O10": [7.33, 9.63, 2.13], "O11": [8.49, 6.71, 7.61], "O12": [3.04, 10.02, 10.82], "O13": [5.06, 10.69, 5.31], "O14": [1.41, 7.15, 3.74], "O15": [2.46, 1.36, 5.03], "O16": [10.0, 0.78, 2.23], "O17": [8.26, 1.19, 7.16], "O18": [8.86, 2.32, 9.85], "O19": [8.72, 3.81, 4.57], "O20": [0.76, 10.02, 3.03], "O21": [8.19, 4.95, 10.36], "O22": [0.47, 8.38, 8.57], "O23": [3.87, 9.91, 2.3], "O24": [2.87, 8.77, 5.28], "O25": [8.31, 9.67, 8.05], "O26": [4.74, 6.94, 1.35], "O27": [3.66, 5.22, 3.93], "O28": [5.63, 8.47, 4.0], "O29": [10.45, 9.1, -0.01], "O30": [10.24, 5.45, 3.1], "O31": [7.9, 7.93, 10.43], "O32": [3.59, 4.81, 8.78], "O33": [10.65, 6.36, 0.24], "O34": [5.71, 0.81, 1.76], "O35": [0.77, 2.86, 8.81], "O36": [5.37, 4.53, 0.22], "O37": [4.52, 6.53, 6.08], "O38": [5.31, 8.5, 7.76], "O39": [2.96, -0.4, 8.24], "O40": [6.33, 2.83, 9.13], "O41": [6.06, 6.21, 9.04], "O42": [3.1, 2.01, 10.81], "O43": [4.62, 3.0, 5.43], "O44": [2.4, 5.02, 1.35], "O45": [8.42, 0.02, 10.83], "O46": [0.68, 5.55, 8.78], "O47": [0.11, 0.12, 7.93], "O48": [1.96, 4.44, 5.77], "O49": [3.23, 2.32, 8.07], "O50": [1.15, 3.18, 3.33], "O51": [1.83, 8.14, 1.21], "O52": [6.68, 4.62, 6.57], "O53": [9.13, 4.09, 7.77], "O54": [2.13, 7.05, 7.15], "O55": [10.56, 2.51, 5.88], "O56": [5.52, 8.52, 10.67], "O57": [10.68, 3.56, 0.59], "O58": [6.91, 1.3, 4.12], "O59": [7.58, 6.55, 1.63], "O60": [3.23, 7.63, 9.7], "O61": [6.18, 4.54, 3.26], "O62": [4.07, 2.88, 2.43], "O63": [1.91, 1.2, 2.07], "Sc64": [10.06, 7.41, 4.41], "Sc65": [0.09, 4.18, 4.66], "Sc66": [9.51, 1.89, 0.65], "Sc67": [7.46, 0.83, 9.07], "Sc68": [2.32, 8.95, 3.33], "Sc69": [8.28, 4.92, 2.87], "Sc70": [6.18, 2.53, 2.78], "Sc71": [9.14, 7.6, 0.65], "Sc72": [4.33, 9.62, 9.21], "Sc73": [4.37, 3.19, 9.66], "Sc74": [5.67, 10.42, 3.31], "Sc75": [9.24, 10.09, 2.96], "Sc76": [8.39, 1.95, 5.29], "Sc77": [3.9, 1.34, 6.37], "Sc78": [4.17, 6.64, 8.16], "Sc79": [3.02, 3.25, 4.24], "Sc80": [0.97, 10.42, 0.84], "Sc81": [5.35, 4.88, 5.12], "Sc82": [6.25, 6.8, 0.02], "Sc83": [10.0, 2.2, 7.77], "Sc84": [7.33, 7.86, 3.26], "Sc85": [7.17, 3.7, -0.13], "Sc86": [10.22, 4.27, 10.02], "Sc87": [0.98, 6.3, 1.9], "Sc88": [4.82, 8.74, 5.77], "Sc89": [7.22, 7.95, 8.52], "Sc90": [1.62, 9.13, 6.96], "Sc91": [6.76, 10.26, 0.19], "Sc92": [7.28, 4.61, 8.44], "Sc93": [1.68, 3.15, 1.28], "Sc94": [10.01, 9.87, 9.41], "Sc95": [1.87, 1.11, 9.23], "Sc96": [1.27, 7.26, 10.09], "Sc97": [8.44, 5.31, 6.04], "Sc98": [4.36, 5.07, 1.99], "Sc99": [3.74, 8.54, 0.66], "Sc100": [0.73, 1.2, 3.98], "Sc101": [2.01, 4.13, 7.79], "Sc102": [3.73, 1.02, 1.32], "Sc103": [9.27, 10.05, 6.22], "Sc104": [10.61, 6.81, 7.54], "Sc105": [2.6, 6.42, 5.29], "Al106": [4.63, 1.52, 10.1]}}, "gap_in_hse06_ev": 5.51, "gap_in_r2scan_ev": 4.24, "levels": [{"charges": "+3/+2", "above_valence_edge_in_hse06_ev": 4.72, "below_conduction_edge_in_hse06_ev": 0.79, "above_valence_edge_in_r2scan_ev": 3.92, "notes_on_hse06": ["Here the spin changes on the atoms beside the Al, and hardly on the Al itself."]}, {"charges": "+2/+1", "above_valence_edge_in_hse06_ev": 3.99, "below_conduction_edge_in_hse06_ev": 1.52, "above_valence_edge_in_r2scan_ev": 3.25, "notes_on_hse06": ["Here the spin changes on the atoms beside the Al, and hardly on the Al itself."]}, {"charges": "+3/+1", "above_valence_edge_in_hse06_ev": 4.36, "below_conduction_edge_in_hse06_ev": 1.15, "above_valence_edge_in_r2scan_ev": 3.58}], "vertical_levels": [{"from_charge": "+1", "to_charge": "+2", "above_valence_edge_in_hse06_ev": 2.0, "below_conduction_edge_in_hse06_ev": 3.51}], "gained_by_the_glass_itself_in_r2scan_ev": 0.13, "states_in_hse06": [{"charge": "+3", "unpaired_electrons": 0, "lowest_of_the_charges_tried_at_fermi_levels": "below 4.36 eV", "formation_energy_in_r2scan_ev": -9.01, "correction_included_in_hse06_ev": 1.01, "bonds_of_the_added_Al": "O at 1.73, O at 1.74, O at 1.77, O at 1.79 Å", "unpaired_electrons_tried_in_either_method": [0], "starts": {"HSE06": 1, "r²SCAN": 11}, "largest_force_ev_per_angstrom": 0.031, "relaxed_positions_of_atoms_that_moved_over_0.15_angstrom": {"O1": [7.99, 3.18, 1.54], "O2": [8.18, 6.38, 4.25], "O4": [10.12, 7.95, 2.44], "O6": [5.06, 0.6, 8.82], "O8": [8.61, 8.9, 4.4], "O9": [10.07, 0.09, 4.94], "O11": [8.38, 6.88, 7.54], "O12": [3.26, 10.1, 10.84], "O13": [5.37, 10.65, 5.66], "O14": [1.56, 7.22, 3.78], "O15": [2.58, 1.21, 5.0], "O16": [9.74, 1.27, 2.85], "O17": [8.18, 0.99, 6.42], "O18": [7.64, 2.07, 8.77], "O20": [1.02, 10.12, 2.76], "O21": [8.14, 4.35, 10.3], "O22": [0.29, 8.32, 8.9], "O23": [4.23, 10.2, 2.31], "O25": [8.0, 9.75, 7.87], "O26": [5.07, 6.97, 1.27], "O27": [3.61, 5.2, 4.1], "O29": [10.03, 9.81, 0.67], "O30": [10.45, 5.4, 3.07], "O31": [8.3, 8.42, 10.28], "O32": [3.08, 5.11, 9.05], "O33": [10.88, 6.54, 0.09], "O34": [5.85, 1.42, 0.93], "O35": [0.31, 2.81, 8.7], "O36": [5.58, 4.43, 0.77], "O37": [4.4, 6.5, 6.17], "O39": [2.65, -0.43, 8.27], "O40": [5.39, 3.27, 9.42], "O41": [6.09, 6.12, 9.34], "O42": [3.28, 2.35, 10.79], "O43": [4.54, 2.93, 5.74], "O44": [2.67, 5.14, 1.21], "O45": [8.41, 0.57, 10.9], "O46": [0.42, 5.41, 8.59], "O47": [-0.21, 0.09, 7.95], "O49": [2.91, 2.24, 8.06], "O51": [2.24, 8.28, 1.32], "O52": [6.51, 4.9, 6.75], "O53": [8.89, 4.06, 7.53], "O54": [2.03, 7.11, 7.35], "O55": [10.5, 2.41, 5.71], "O56": [5.71, 9.09, 10.44], "O58": [6.8, 1.39, 3.82], "O59": [7.96, 6.64, 1.5], "O60": [3.48, 7.69, 9.7], "O61": [6.18, 4.66, 3.44], "O62": [4.07, 2.85, 2.59], "O63": [1.85, 1.28, 1.82], "Sc66": [9.66, 1.89, 1.01], "Sc67": [6.83, 0.47, 7.78], "Sc68": [2.51, 9.02, 3.29], "Sc69": [8.5, 4.92, 2.8], "Sc70": [6.19, 2.78, 2.56], "Sc71": [9.42, 7.88, 0.57], "Sc72": [4.19, 9.66, 9.09], "Sc73": [4.01, 4.27, 10.64], "Sc74": [5.86, 10.45, 3.56], "Sc75": [9.61, 9.95, 2.81], "Sc76": [8.69, 1.78, 4.61], "Sc77": [3.84, 1.16, 6.47], "Sc78": [4.41, 6.56, 8.23], "Sc79": [3.05, 3.17, 4.38], "Sc80": [1.27, 10.34, 0.65], "Sc81": [5.27, 4.76, 5.3], "Sc82": [6.61, 6.07, 0.16], "Sc83": [9.53, 2.2, 7.53], "Sc85": [6.97, 2.75, -0.3], "Sc87": [1.07, 6.54, 1.88], "Sc88": [4.84, 8.58, 5.81], "Sc89": [7.17, 8.0, 8.66], "Sc91": [7.05, 10.41, 0.3], "Sc92": [7.11, 4.15, 8.48], "Sc93": [1.77, 3.25, 1.4], "Sc94": [9.73, 9.93, 9.52], "Sc95": [1.29, 1.01, 8.95], "Sc96": [1.62, 6.83, 9.5], "Sc98": [4.51, 5.31, 2.34], "Sc99": [4.1, 8.61, 0.55], "Sc101": [1.77, 4.02, 7.82], "Sc102": [3.86, 1.06, 1.46], "Sc103": [9.27, 9.96, 6.06], "Sc104": [10.34, 6.9, 7.55], "Sc105": [2.49, 6.38, 5.42], "Al106": [4.19, 2.02, 9.27]}}, {"charge": "+2", "unpaired_electrons": 1, "carriers": "on or beside the defect", "formation_energy_in_r2scan_ev": -5.09, "correction_included_in_hse06_ev": 0.5, "bonds_of_the_added_Al": "O at 1.75, O at 1.76, O at 1.80, O at 1.88 Å", "atoms_with_most_spin": [{"atom": "Sc67", "spin": 0.27, "from_the_added_atom_angstrom": 3.1, "bonds": "O at 2.03, O at 2.05, O at 2.10, O at 2.11, O at 2.39 Å"}, {"atom": "Sc77", "spin": 0.26, "from_the_added_atom_angstrom": 2.9, "bonds": "O at 1.98, O at 1.99, O at 2.06, O at 2.12 Å"}, {"atom": "Al106", "spin": 0.13}], "other_minima": [{"uncorrected_energy_over_this_in_hse06_ev": -0.35, "unpaired_electrons": 1, "carriers": "some trapped elsewhere in the film"}], "unpaired_electrons_tried_in_either_method": [1], "starts": {"HSE06": 2, "r²SCAN": 24}, "largest_force_ev_per_angstrom": 0.039, "relaxed_positions_of_atoms_that_moved_over_0.15_angstrom": {"O4": [10.11, 7.94, 2.45], "O6": [5.3, 0.47, 9.34], "O8": [8.6, 8.89, 4.41], "O9": [10.07, 0.09, 4.96], "O11": [8.4, 6.86, 7.55], "O12": [3.26, 10.0, 10.95], "O13": [5.37, 10.64, 5.65], "O15": [2.63, 1.34, 4.9], "O16": [9.73, 1.27, 2.87], "O17": [8.2, 0.99, 6.47], "O18": [7.71, 2.06, 8.83], "O20": [1.02, 10.13, 2.77], "O21": [8.14, 4.34, 10.29], "O22": [0.29, 8.31, 8.95], "O23": [4.22, 10.17, 2.4], "O25": [8.03, 9.74, 7.89], "O26": [5.13, 6.95, 1.34], "O27": [3.6, 5.31, 4.04], "O29": [10.01, 9.8, 0.69], "O30": [10.41, 5.41, 3.08], "O31": [8.31, 8.41, 10.29], "O32": [3.1, 5.06, 8.97], "O33": [10.88, 6.52, 0.09], "O34": [5.86, 1.35, 1.06], "O35": [0.36, 2.79, 8.71], "O36": [5.55, 4.4, 0.7], "O37": [4.38, 6.54, 6.19], "O39": [2.7, -0.48, 8.45], "O40": [5.41, 3.22, 9.4], "O41": [6.12, 6.08, 9.33], "O42": [3.21, 2.25, 10.61], "O44": [2.65, 5.1, 1.13], "O45": [8.38, 0.53, 10.93], "O46": [0.44, 5.38, 8.58], "O47": [-0.1, 0.04, 7.97], "O49": [2.97, 2.19, 7.94], "O51": [2.24, 8.21, 1.4], "O52": [6.5, 4.92, 6.75], "O53": [8.9, 4.02, 7.53], "O54": [1.99, 7.15, 7.37], "O55": [10.52, 2.42, 5.72], "O56": [5.72, 8.95, 10.56], "O58": [6.79, 1.38, 3.88], "O59": [7.97, 6.62, 1.5], "O60": [3.5, 7.59, 9.76], "O61": [6.19, 4.69, 3.35], "O63": [1.86, 1.27, 1.82], "Sc66": [9.61, 1.89, 1.03], "Sc67": [6.77, 0.54, 7.83], "Sc68": [2.48, 9.01, 3.34], "Sc69": [8.45, 4.91, 2.81], "Sc70": [6.18, 2.75, 2.61], "Sc71": [9.42, 7.86, 0.57], "Sc73": [3.98, 4.13, 10.55], "Sc74": [5.89, 10.41, 3.58], "Sc75": [9.6, 9.95, 2.84], "Sc76": [8.69, 1.77, 4.65], "Sc77": [4.04, 1.37, 6.3], "Sc78": [4.45, 6.52, 8.25], "Sc80": [1.25, 10.34, 0.67], "Sc82": [6.61, 6.04, 0.15], "Sc83": [9.56, 2.17, 7.55], "Sc85": [6.91, 2.67, -0.3], "Sc87": [1.05, 6.52, 1.9], "Sc91": [7.03, 10.36, 0.32], "Sc92": [7.1, 4.1, 8.47], "Sc94": [9.73, 9.93, 9.53], "Sc95": [1.37, 1.01, 9.03], "Sc96": [1.63, 6.79, 9.49], "Sc98": [4.48, 5.27, 2.26], "Sc99": [4.09, 8.53, 0.62], "Sc101": [1.79, 3.98, 7.77], "Sc102": [3.87, 0.99, 1.51], "Sc103": [9.25, 9.95, 6.09], "Sc104": [10.37, 6.9, 7.56], "Sc105": [2.47, 6.43, 5.44], "Al106": [4.3, 1.88, 9.12]}}, {"charge": "+1", "unpaired_electrons": 0, "carriers": "on or beside the defect", "lowest_of_the_charges_tried_at_fermi_levels": "above 4.36 eV", "formation_energy_in_r2scan_ev": -1.84, "correction_included_in_hse06_ev": 0.16, "bonds_of_the_added_Al": "O at 1.78, O at 1.80, O at 1.83, Sc at 2.79 Å", "other_minima": [{"uncorrected_energy_over_this_in_hse06_ev": 0.32, "unpaired_electrons": 2, "carriers": "some trapped elsewhere in the film"}], "unpaired_electrons_tried_in_either_method": [0, 2], "starts": {"HSE06": 2, "r²SCAN": 37}, "largest_force_ev_per_angstrom": 0.031, "relaxed_positions_of_atoms_that_moved_over_0.15_angstrom": {"O2": [8.18, 6.27, 4.28], "O4": [9.98, 7.87, 2.46], "O6": [5.34, 0.56, 9.24], "O8": [8.63, 8.86, 4.41], "O9": [10.15, 0.08, 4.97], "O11": [8.45, 6.83, 7.53], "O12": [3.22, 10.04, 10.92], "O13": [5.63, 10.4, 5.48], "O15": [2.9, 1.42, 4.89], "O16": [9.66, 1.21, 2.87], "O17": [8.23, 0.95, 6.45], "O18": [7.72, 2.0, 8.78], "O20": [1.04, 10.05, 2.84], "O21": [8.06, 4.25, 10.25], "O22": [0.31, 8.34, 8.93], "O23": [4.21, 9.91, 2.37], "O25": [8.1, 9.68, 7.85], "O26": [5.02, 6.88, 1.15], "O27": [3.65, 5.44, 3.95], "O28": [5.76, 8.13, 4.04], "O29": [10.04, 9.76, 0.72], "O30": [10.42, 5.33, 3.05], "O31": [8.31, 8.43, 10.25], "O32": [3.03, 5.16, 9.03], "O33": [10.81, 6.52, 0.08], "O34": [5.81, 1.32, 1.08], "O35": [0.33, 2.8, 8.77], "O36": [5.36, 4.28, 0.49], "O37": [4.4, 6.53, 6.21], "O39": [2.68, -0.4, 8.48], "O40": [5.41, 3.2, 9.2], "O41": [6.17, 6.11, 9.24], "O42": [2.92, 2.08, 10.99], "O43": [4.96, 3.3, 5.04], "O44": [2.48, 5.06, 1.08], "O45": [8.33, 0.5, 10.89], "O46": [0.39, 5.41, 8.6], "O47": [-0.1, 0.08, 8.01], "O49": [2.95, 2.53, 8.45], "O50": [1.28, 3.18, 3.44], "O51": [2.16, 8.18, 1.3], "O52": [6.54, 4.91, 6.63], "O53": [8.93, 3.97, 7.52], "O54": [1.98, 7.16, 7.37], "O55": [10.55, 2.39, 5.74], "O56": [5.7, 8.98, 10.51], "O58": [6.55, 1.27, 3.98], "O59": [7.93, 6.53, 1.4], "O60": [3.47, 7.7, 9.69], "O61": [6.23, 4.8, 3.08], "Sc64": [10.13, 7.27, 4.4], "Sc66": [9.51, 1.85, 1.03], "Sc67": [6.87, 0.4, 7.83], "Sc68": [2.52, 8.9, 3.29], "Sc69": [8.44, 4.81, 2.73], "Sc70": [6.08, 2.75, 2.67], "Sc71": [9.37, 7.85, 0.55], "Sc73": [3.79, 3.73, 10.29], "Sc74": [5.94, 10.12, 3.4], "Sc75": [9.66, 9.91, 2.85], "Sc76": [8.74, 1.72, 4.66], "Sc77": [4.83, 1.4, 5.5], "Sc78": [4.42, 6.56, 8.28], "Sc79": [3.08, 3.43, 4.35], "Sc80": [1.25, 10.32, 0.72], "Sc81": [5.48, 5.2, 4.97], "Sc82": [6.49, 5.93, 0.08], "Sc83": [9.61, 2.09, 7.59], "Sc84": [7.45, 7.67, 3.12], "Sc85": [6.77, 2.61, -0.38], "Sc87": [1.01, 6.47, 1.84], "Sc88": [4.88, 8.55, 5.81], "Sc91": [7.02, 10.34, 0.27], "Sc92": [7.11, 4.07, 8.38], "Sc93": [1.6, 3.22, 1.43], "Sc94": [9.77, 9.95, 9.49], "Sc95": [1.53, 1.13, 9.24], "Sc96": [1.64, 6.81, 9.54], "Sc98": [4.34, 5.2, 2.06], "Sc99": [4.06, 8.56, 0.58], "Sc100": [1.02, 1.16, 4.04], "Sc101": [1.74, 4.05, 7.81], "Sc102": [3.75, 1.19, 1.31], "Sc103": [9.31, 9.92, 6.07], "Sc104": [10.42, 6.93, 7.55], "Sc105": [2.5, 6.48, 5.44], "Al106": [4.61, 1.91, 8.23]}}]}